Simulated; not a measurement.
{"formula": "CaBi2S4", "space_group": "Pnma", "property": "effective masses", "method": {"name": "r²SCAN+rVV10 without spin–orbit coupling or phonons, as the bare bands' conductivity masses, averaged over each edge's carriers at 300 K", "program": "The DFT code and BoltzTraP2 26.3.1", "known_error": "Without spin–orbit coupling, masses in compounds of Tl, Pb, Bi, Po or At can be far off, and in our tests on two lead chalcogenides were about four times the measured ones or more."}, "notes": ["A carrier's mass is the harmonic mean over directions.", "The distance to the next band is the least at one k-point, among the states within 0.1 eV of the edge.", "Spin–orbit coupling on its heavy atoms can change the masses markedly.", "Coordinates of k are in the reciprocal axes of the conventional cell.", "The remaining notes are on the crystal's structure and ground state.", "Without spin–orbit coupling, the gap in r²SCAN+rVV10 of a compound of Pb, Bi or Po can be far wider than the real one, as it is in PbTe and Bi₂Te₃.", "With spin–orbit coupling a gap in r²SCAN+rVV10 is usually too narrow, so it needn't be nearer the real one than the gap without."], "structure": {"cell": {"a": 13.52, "b": 3.936, "c": 13.21}, "sites": [["Ca", "4c", 0.125, 0.25, 0.0944], ["Bi", "4c", 0.3491, 0.25, 0.311], ["Bi", "4c", 0.3919, 0.25, 0.9226], ["S", "4c", 0.0339, 0.25, 0.894], ["S", "4c", 0.2558, 0.25, 0.4889], ["S", "4c", 0.2949, 0.25, 0.7427], ["S", "4c", 0.4794, 0.25, 0.1283]], "relaxed_in": "r²SCAN+rVV10", "starting_structure": "a calculated one from the Alexandria database"}, "values": {"electron_mass_mₑ": 0.65, "electron_masses_by_direction_mₑ": {"along b": 0.33, "along a": 0.81, "along c": 3.0}, "electron_density_of_states_mass_mₑ": 1.5, "effective_density_of_conduction_states_at_300_K_per_cm3": 4.4e+19, "conduction_bottom_at": "near k = (0.33, 0, 0)", "distance_to_the_next_conduction_band_eV": 0.0, "hole_mass_mₑ": 0.9, "hole_masses_by_direction_mₑ": {"along c": 0.4, "along a": 1.9, "along b": 3.1}, "hole_density_of_states_mass_mₑ": 1.8, "effective_density_of_valence_states_at_300_K_per_cm3": 5.9e+19, "valence_top_at": "near k = (0, 0.12, 0)", "distance_to_the_next_valence_band_eV": 0.03}, "ground_state": {"method": "r²SCAN+rVV10", "program": "dft", "energy_above_hull_meV_per_atom": 23, "magnetic_order": "none"}, "run_times": {"this_property": ["r²SCAN+rVV10 single point with band energies, 6 runs (28 atoms, 12 k-points): from 16 s (bands at 28 k-points) to 2.3 min (bands at 320 k-points) on 16 vCPUs (AMD EPYC), summing to 8.2 min.", "r²SCAN+rVV10 single point with band energies (28 atoms, 12 k-points, bands at 2 k-points): 21 s on 4 vCPUs (AMD EPYC).", "BoltzTraP2, band interpolation and Boltzmann transport (28 atoms, 8 bands, 619 irreducible k-points): 13 s on 4 vCPUs (AMD EPYC).", "Together these used 2.2 vCPU-hours."]}}